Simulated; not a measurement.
{"formula": "LaRh3Si2", "space_group": "P6/mmm", "property": "Seebeck coefficient against doping and temperature", "of": {"carriers": "holes"}, "method": {"name": "Boltzmann equation at a constant relaxation time, on HSE06's bands with spin–orbit coupling, as our own script fitted them to its levels and r²SCAN's", "program": "The DFT code and BoltzTraP2 26.3.1", "known_error": "In our tests on five undoped semimetals at 300 K, it had the wrong sign in two, and missed the measured coefficients by 8 to 79 μV/K, while it gave another, Fe₂VAl, a false gap of about 1 eV. In later tests with the DFT code on ScAs and WSi₂, whose bands overlap by over 1 eV, it had the right signs, and missed their small coefficients by up to 7 μV/K. Our only test on a doped crystal whose bands overlap by over 0.1 eV in r²SCAN was Cu₃SbSe₄, which is really a semiconductor, and there it missed measured coefficients by up to 370 μV/K."}, "notes": ["Each mass is that of one parabolic band with as many holes and the same conductivity or Seebeck coefficient. Those are of the holes alone, and count the undoped crystal's own among them.", "The values without an axis are for grains of all orientations side by side.", "While one sign of carrier conducts, the coefficient depends on how the relaxation time changes with energy, and not on its length. The second set of values has scattering in proportion to the density of states, which in doped crystals missed measurements by more, nearly always falling short, and sometimes had the wrong sign. Among undoped semimetals it had the measured sign in CoSi, NbP, NbAs, TaAs and ScAs, but on r²SCAN's bands not in Fe₂VAl.", "Doping only moves the Fermi level in the static crystal's bands, which is crude at 10²¹ per cm³. Phonon drag and polarons are left out, and whether the crystal can be so doped or so heated isn't calculated.", "The remaining notes are on the crystal's structure and ground state.", "A real form can lie above another if it is made at high pressure or temperature. DFT can also misrank two forms, as r²SCAN puts rutile above anatase, and hcp Co above bcc."], "caution": "Some of these results are doubtful; see the notes after them.", "values": {"seebeck_coefficient_microvolt_per_K": null}, "structure": {"cell": {"a": 5.625, "c": 3.635}, "sites": [["La", "1a", 0, 0, 0], ["Rh", "3g", 0.5, 0, 0.5], ["Si", "2c", "1/3", "2/3", 0]], "relaxed_in": "r²SCAN", "starting_structure": "a calculated one from the Materials Project"}, "ground_state": {"method": "r²SCAN", "program": "dft", "energy_above_hull_meV_per_atom": 44, "magnetic_order": "none"}, "notes_on_the_results": {"notes": ["The interpolation puts a band edge 50 meV beyond every calculated level, which is more than our check allows. So the figures are only a guide, and aren't counted as this crystal's values.", "The bands are r²SCAN's, corrected by a fit to HSE06's own levels at 72 k-points. Near the edges the fit misses a point that is left out of it by about 19 meV, on average.", "The bands have an overlap of 2.87 eV, against an overlap of 2.50 eV in r²SCAN with spin–orbit coupling. A narrow gap or an overlap can change much with the method, and these results with it. HSE06 places f bands only roughly, so these results would be unreliable if the narrow f bands of La lay near a band edge, which this calculation doesn't tell.", "Within 0.3 eV of their top, the valence bands have maxima at a point near k = (0.36, 0.28, 0.17) (4 valleys) and at a point near k = (0.15, 0.14, 0) (6 valleys, 0.27 eV lower). Here k is in the reciprocal axes of the conventional cell. Valleys with a barrier of under 15 meV between them count as one.", "BoltzTraP2 interpolated the bands from 784 k-points that symmetry leaves distinct, and misses further points in and around the overlap by about 12 meV.", "If the real crystal has a gap, even HSE06 may leave it too narrow or closed, since the structure was relaxed without one, which can move the bonds that set it.", "The undoped crystal's own electrons and holes change the coefficient by 10 μV/K or more up to 10²¹ per cm³ at 300 K, up to 10²¹ at 600 K and up to 10²¹ at 900 K, and the second set's often at heavier doping and lower temperature too. Those values, of which some even have their sign reversed, hang on the overlap, and on giving electrons and holes the same relaxation time.", "The undoped values hang on the overlap, and the coefficient above all on the assumption that electrons and holes have the same relaxation time.", "The highest power factor is sought among the dopings of 10¹⁷ to 10²¹ per cm³ that give the coefficient the carriers' own sign, and leave the Fermi level within 0.5 eV of the overlap. At 300 and 600 K it is still rising at one of those limits. At 900 K there is no such doping. At 300 and 600 K its coefficient is under 100 μV/K in size, so the carriers' own conduction of heat would leave a poor thermoelectric.", "The remaining notes are on the crystal's structure and ground state.", "The crystal lies 44 meV per atom above another structure of this formula, one from the Materials Project in space group Imma."]}, "run_times": {"this_property": ["r²SCAN+SOC single point with band energies, 11 runs (6 atoms, 768 k-points): from 11 s (bands at 48 k-points) to 22 s (bands at 124 k-points) on 16 vCPUs (AMD EPYC), summing to 3.0 min.", "Gaussian-process model of a hybrid's correction to the bands, 5 runs: 2 s each on 4 vCPUs (Intel Xeon), summing to 10 s.", "HSE06+SOC single point with band energies, 4 runs (6 atoms, 80 k-points, light settings): from 63 s (bands at 14 k-points) to 75 s (bands at 18 k-points) on 16 vCPUs (AMD EPYC), summing to 4.5 min.", "BoltzTraP2, band interpolation and Boltzmann transport (6 atoms, 16 bands, 784 irreducible k-points): 47 s on 4 vCPUs (Intel Xeon).", "BoltzTraP2, band interpolation and search for valleys (6 atoms, 16 bands, 784 irreducible k-points): 31 s on 4 vCPUs (Intel Xeon).", "Together these used 2.1 vCPU-hours."]}}